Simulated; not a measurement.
{"formula": "ZnCr2O4", "space_group": "Fd-3m", "property": "a calculation that gave no result", "of": "relaxed structure and ground state", "method": {"name": "r²SCAN", "program": "ABINIT 10.8.3", "in_general": "The crystal is relaxed with density functional theory in ABINIT, a plane-wave PAW code, using r²SCAN, a meta-GGA functional, with spin. DFT starts from a learned potential's guess (PET-MAD or PET-OMat) where that lies near the starting structure, and from the starting structure too where the guess goes far. A few collinear magnetic orders are tried wherever a moment survives, and the relaxation keeps the starting symmetry unless such an order lowers it. All this is at 0 K, for perfectly ordered crystals, without zero-point energy, spin–orbit coupling, a Hubbard U or long-range dispersion forces. ABINIT's PAW files are the JTH set, which was made with PBE. In our tests ABINIT's formation energies differed from those of another code, our DFT code, by 7 meV per atom in the median, but by 40 to 70 in some oxides, oxysalts, nitrides and fluorides."}, "notes": ["Its times may leave out other runs that it had begun."], "structure": {"relaxed_in": null, "starting_structure": "a measured one from the Crystallography Open Database", "before_relaxation": {"space_group": "Fd-3m", "origin_choice": 2, "cell": {"a": 8.329}, "sites": [["Zn", "8a", 0.125, 0.125, 0.125], ["Cr", "16d", 0.5, 0.5, 0.5], ["O", "32e", 0.2666, 0.2666, 0.2666]]}}, "notes_on_the_results": {"notes": ["It stopped with an error."]}, "run_times": {"this_calculation": ["ABINIT, r²SCAN single point, 10 runs: from 75 s (14 atoms, 3×3×3 k-mesh, light settings) to 21 min (28 atoms, 64 k-points, spin-polarised) on 16 vCPUs (AMD EPYC), summing to 69 min.", "The learned potential PET-OMat, finite-difference Hessian to precondition DFT's relaxation, 3 runs: from 10 s (14 atoms) to 11 s (28 atoms) on 4 vCPUs (AMD EPYC), summing to 31 s.", "ABINIT, r²SCAN relaxation, 3 runs (3×3×3 k-mesh, spin-polarised): from 4.7 min (14 atoms, 2 steps) to 38 min (28 atoms, 3 steps) on 16 vCPUs (AMD EPYC), summing to 80 min.", "ABINIT, r²SCAN single point with band energies, unfinished (28 atoms, 64 k-points, spin-polarised): 21 min on 16 vCPUs (AMD EPYC).", "Together these used 45 vCPU-hours."]}}